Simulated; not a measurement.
{"formula": "SrNb(PO4)2", "space_group": "C2/m", "property": "electric field gradients and quadrupole couplings", "method": {"name": "r²SCAN", "program": "dft", "known_error": "In our tests on 74 crystals, none a known magnet or with a U, 83 quadrupole couplings lay typically 10% from the measured ones, but small ones can be far off, and in four salts with nearly degenerate d orbitals Fe's Mössbauer splittings were mostly 1.6 to 3 times too large."}, "notes": ["The gradients are for atoms at rest. Vzz is the tensor's principal value of largest size. A coupling is the size of eQVzz/h, for the isotope's tabulated quadrupole moment Q (Stone, IAEA, INDC(NDS)-0833, 2021). A site's number counts its element's sites in the structure's order.", "The gradients are those of the magnetic state, whose order, uneven filling of the orbitals or slight distortion can give a site a gradient or an asymmetry that the structure's symmetry forbids. Where it makes a site's atoms differ, the largest is given. An NQR line leaves out the hyperfine field of that order, which would split it.", "The remaining notes are on the crystal's structure and ground state.", "r²SCAN can choose the wrong magnetic order, or give one to a crystal that really has none."], "caution": "The crystal's structure or ground state is in some doubt; see the notes after the results.", "values": {"sites": {"Sr": {"Vzz_1e21_V_per_m2": -7.06, "asymmetry": 0.57, "isotope": "87Sr", "quadrupole_coupling_size_MHz": 52.1, "highest_NQR_line_MHz": 8.45}, "Nb": {"Vzz_1e21_V_per_m2": -9.5, "asymmetry": 0.53, "Vzz_axis": "at 51° to its shortest bond (to O)", "isotope": "93Nb", "quadrupole_coupling_size_MHz": 73.5, "highest_NQR_line_MHz": 12.0}, "P": {"Vzz_1e21_V_per_m2": -3.34, "asymmetry": 0.6}, "O1": {"Vzz_1e21_V_per_m2": 8.75, "asymmetry": 0.04, "isotope": "17O", "quadrupole_coupling_size_MHz": 5.42, "highest_NQR_line_MHz": 1.62}, "O2": {"Vzz_1e21_V_per_m2": 7.65, "asymmetry": 0.21, "isotope": "17O", "quadrupole_coupling_size_MHz": 4.74, "highest_NQR_line_MHz": 1.41}, "O3": {"Vzz_1e21_V_per_m2": 9.0, "asymmetry": 0.18, "isotope": "17O", "quadrupole_coupling_size_MHz": 5.57, "highest_NQR_line_MHz": 1.66}}}, "structure": {"cell": {"a": 8.215, "b": 5.306, "c": 7.538, "beta": 93.9}, "sites": [["Sr", "2a", 0, 0, 0], ["Nb", "2c", 0, 0, 0.5], ["P", "4i", 0.3657, 0, 0.7268], ["O", "4i", 0.2335, 0, 0.5691], ["O", "4i", 0.2978, 0, 0.9069], ["O", "8j", 0.0307, 0.2596, 0.2953]], "relaxed_in": "r²SCAN", "starting_structure": "a calculated one from the Alexandria database"}, "ground_state": {"method": "r²SCAN", "program": "dft", "energy_above_hull_meV_per_atom": 33, "magnetic_order": "antiferromagnetic", "kind_of_order_is_decided_in_this_method": false}, "notes_on_the_results": {"notes": ["By Löwdin's projections, Nb's d orbitals hold 3.09 electrons, and dxy + dx²−y² − (dxz + dyz)/2 − dz² is −0.19, with z along the axis of Vzz. These counts move charge from anions to cations, so they compare only between sites with like neighbours, and to about 0.03 electron. A positive imbalance makes Vzz more positive, but uneven p orbitals, which aren't counted, often outweigh it.", "The remaining notes are on the crystal's structure and ground state.", "The crystal's relaxation began in space group P-3m1 with 12 atoms in the primitive cell, and didn't keep that symmetry.", "The magnetic order is undecided, since the states that were compared may fill their orbitals differently.", "Against the structure on which the magnetic orders were first compared, the lowest one's relaxation strains the crystal by up to 10.0% and shifts atoms by up to 0.96 Å.", "Without a U, the gap in r²SCAN of a compound with moments on an open d shell can be several times too narrow."]}, "run_times": {"this_property": ["r²SCAN single point with electric field gradients (24 atoms, 128 k-points, spin-polarised): 35 s on 16 vCPUs (AMD EPYC).", "r²SCAN single point (24 atoms, 128 k-points, spin-polarised): 40 s on 16 vCPUs (AMD EPYC).", "Together these used 20 vCPU-minutes."]}}